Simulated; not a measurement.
{"formula": "MoCl2", "space_group": "Cmce", "property": "electric field gradients and quadrupole couplings", "method": {"name": "r²SCAN+U+rVV10 (U = 2.7 eV on Mo)", "program": "dft", "known_error": "In our tests on 74 crystals, none a known magnet or with a U, 83 quadrupole couplings lay typically 10% from the measured ones, but small ones can be far off, and in four salts with nearly degenerate d orbitals Fe's Mössbauer splittings were mostly 1.6 to 3 times too large."}, "notes": ["The gradients are for atoms at rest. Vzz is the tensor's principal value of largest size. A coupling is the size of eQVzz/h, for the isotope's tabulated quadrupole moment Q (Stone, IAEA, INDC(NDS)-0833, 2021). A site's number counts its element's sites in the structure's order.", "The remaining notes are on the crystal's structure and ground state.", "A U works against bonds between atoms of Mo or W, and favours moments in their place. There are such bonds in this crystal, whose energy above the hull may therefore be much too high, unless the competing phases have them too.", "In our tests on five chlorides and bromides, the gap in r²SCAN with a U was up to 1.5 eV too narrow."], "caution": "The crystal's structure or ground state is in some doubt; see the notes after the results.", "structure": {"cell": {"a": 13.864, "b": 11.302, "c": 11.32}, "sites": [["Mo", "8d", 0.1329, 0, 0], ["Mo", "8f", 0, 0.0661, 0.1478], ["Mo", "8f", 0, 0.148, 0.9341], ["Cl", "8d", 0.3035, 0, 0], ["Cl", "8f", 0, 0.1463, 0.3534], ["Cl", "16g", 0.1264, 0.0795, 0.794], ["Cl", "16g", 0.1269, 0.2063, 0.0792]], "relaxed_in": "r²SCAN+U+rVV10 (U = 2.7 eV on Mo)", "starting_structure": "a measured one from the Crystallography Open Database"}, "values": {"sites": {"Mo1": {"Vzz_1e21_V_per_m2": -15.4, "asymmetry": 0.01, "isotope": "95Mo", "quadrupole_coupling_size_MHz": 8.19, "highest_NQR_line_MHz": 2.46}, "Mo2": {"Vzz_1e21_V_per_m2": -8.56, "asymmetry": 0.06, "isotope": "95Mo", "quadrupole_coupling_size_MHz": 4.55, "highest_NQR_line_MHz": 1.36}, "Mo3": {"Vzz_1e21_V_per_m2": -8.53, "asymmetry": 0.06, "isotope": "95Mo", "quadrupole_coupling_size_MHz": 4.54, "highest_NQR_line_MHz": 1.36}, "Cl1": {"Vzz_1e21_V_per_m2": 10.6, "asymmetry": 0.03, "Vzz_axis": "along a (towards a neighbouring Mo)", "isotope": "35Cl", "quadrupole_coupling_size_MHz": 21.0, "highest_NQR_line_MHz": 10.5}, "Cl2": {"Vzz_1e21_V_per_m2": 12.4, "asymmetry": 0.52, "Vzz_axis": "at 24° to its shortest bond (to Mo)", "isotope": "35Cl", "quadrupole_coupling_size_MHz": 24.5, "highest_NQR_line_MHz": 12.8}, "Cl3": {"Vzz_1e21_V_per_m2": 6.79, "asymmetry": 0.15, "Vzz_axis": "at 37° to its shortest bond (to Mo)", "isotope": "35Cl", "quadrupole_coupling_size_MHz": 13.4, "highest_NQR_line_MHz": 6.73}, "Cl4": {"Vzz_1e21_V_per_m2": 6.89, "asymmetry": 0.14, "Vzz_axis": "at 36° to its shortest bond (to Mo)", "isotope": "35Cl", "quadrupole_coupling_size_MHz": 13.6, "highest_NQR_line_MHz": 6.83}}}, "ground_state": {"method": "r²SCAN+U+rVV10", "program": "dft", "energy_above_hull_meV_per_atom": 323, "magnetic_order": "none"}, "notes_on_the_results": {"notes": ["By Löwdin's projections, Cl1's p orbital along the axis of Vzz holds 1.69 electrons, and the two across it 1.90 each on average; Cl2's p orbital along the axis of Vzz holds 1.69 electrons, and the two across it 1.89 each on average; Cl4's p orbital along the axis of Vzz holds 1.68 electrons, and the two across it 1.79 each on average. These counts move charge from anions to cations, so they compare only between sites with like neighbours, and to about 0.03 electron. In our tests such counts followed large changes of a gradient, but not always those of about 10%.", "The remaining notes are on the crystal's structure and ground state.", "The lowest calculated mixture of competing phases rests on the fitted energy of Mo, with which that metal's compounds are usually off by 0.1 eV for each of its atoms, and seldom by over 0.3. Alloys and other metal-rich compounds of Mo are left out in r²SCAN+U+rVV10, and one of them might lower the mixture."]}, "run_times": {"this_property": ["r²SCAN+U+rVV10 single point with electric field gradients (36 atoms, 60 k-points): 46 s on 16 vCPUs (Intel Xeon).", "r²SCAN+U+rVV10 single point (36 atoms, 60 k-points): 57 s on 16 vCPUs (Intel Xeon).", "Together these used 27 vCPU-minutes."]}}